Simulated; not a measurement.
{"step": "Al(CH3CH(CH2)CH3)3F* → Al(CH3CH(CH2)CH3)3* + F*", "abbreviations": {"CH3CH(CH2)CH3": "isobutyl, C4H9"}, "face": "RhAl(110)", "about": "Part of a network of reactions for the thermal atomic layer deposition of RhAl on itself. The slab was cut from the crystal at rev-vdW-DF2's lattice (a = 2.990 Å), and is 6.4 Å thick, with its lowest 50% of atoms held and Al and Rh outermost. In rev-vdW-DF2 it had the lowest surface energy of 8 endings of 5 low-index faces that aren't polar, each in its smallest cell, at chemical potentials midway between those of the film's equilibria with its two neighbouring solids. In rev-vdW-DF2's tests of this slab with Cl, CO and an adatom, a finer k-mesh than the energies' moved an energy of adsorption by up to 0.04 eV (2.3%), a wider cell (where the site was the same) by 0.009 eV (0.5%), and more held layers by 0.06 eV (3.7%), where the percentages are of those energies' mean size.", "method": "Plane-wave PAW DFT in our DFT code. rev-vdW-DF2 made the structures and vibrations, from starts that learned potentials proposed, and r²SCAN+rVV10, optB88-vdW and RPBE are single points on those structures. optB88-vdW is close kin to rev-vdW-DF2, so their agreement shows little, and RPBE has no dispersion, so it binds large fragments too weakly. A star marks what is adsorbed. Each fragment is alone in its cell on a clean face, where a film that grows is crowded and rough. Energies are electronic, with no zero-point energy unless they say so. The slab is Al56Rh56, with its lowest 56 atoms held, in a cell of 1.77 nm² by 27.5 Å, with a dipole correction. Its k-mesh is 2×2 shifted for structures and 2×2 shifted for energies, which are extrapolated from a Gaussian smearing of 0.2 eV. Each energy had a search for lower electronic states. rev-vdW-DF2's also tested for a magnet, and the other methods have spin only where it found one. Wavenumbers are with the slab held still, so by the reduced mass the stretch of a bond to one of its atoms is too low, by up to about half where that atom is much the lighter. Reactants and products are each at their lowest found, and apart, from runs that aren't among those timed here. For a metal complex that any cycle doses, a whole silane, H2, O2, O3 and N2O, that is only among the forms in which it lands from the gas. Atoms count as bonded within 1.22 times the sum of their covalent radii plus 0.1 Å, and hollows of different stacking aren't told apart.", "search": "The learned potential PET-MAD began 18 scans and 40 guesses with the bonds half made, and refined the lowest, which it also tried at 24 other places. Another learned potential climbed from 32 copies of the lowest tops. DFT tried 5 of the lowest paths, and a lower one may exist. Moves between sites and conformers are taken to be faster than the step. One calculator jumped between all these structures, which is the likely cause of any warning on its trajectory's energy.", "known_errors": ["Against 15 barriers of small molecules on Ru, Rh, Ir and NiAl, derived from measurements (three are those of functionals that match molecular beams, one of them RPBE), the mean absolute error was 0.41 eV (46% of the mean size) in rev-vdW-DF2, 0.50 (55%) in r²SCAN+rVV10, 0.35 (39%) in optB88-vdW and 0.16 (18%) in RPBE. On average rev-vdW-DF2 put the 7 from the gas 0.56 eV (77%) too low, the 5 splittings on the surface 0.29 eV (31%) too low and the 3 recombinations 0.28 eV (22%) too high. In rev-vdW-DF2, 29 differences between them of over 0.2 eV (0.87 on average) were 58% off, and 86% had the right sign. So rev-vdW-DF2 missed our pass mark (0.2 eV and 25%, with differences under 50% off and 85% right in sign). RPBE met it. Trends between faces are barely tested. No measured case had a halogen, a precursor or a large ligand, or was on Mo or a silicide.", "In all 26 whole reactions that were checked against tabulated enthalpies (of metal halides, carbonyls and RuO₄), all four methods put the way from the gaseous precursor to the film too far uphill, by a mean 1.6 to 1.9 eV a molecule (47% to 57% of the mean size). Their spread doesn't show this error, and how it's shared among the steps is unknown.", "A random 162 steps were searched again on PET-MAD alone, about three times as hard and from another seed. In rev-vdW-DF2 its top was over 0.1 eV lower (about 14% of a typical barrier) in 24, and that much higher in 11. Only 10 of the lower ones were converged saddles that lead to the products, and those were at most 0.5 eV lower.", "As a test of the program alone, VASP made r²SCAN+rVV10 single points on the same structures for 1099 steps of smaller fragments without spin. Its barriers differed from our DFT code's by a mean 0.004 eV (0.6% of their mean size), and by at most 0.03."], "outcome": "The top is a saddle that was converged on DFT's forces, with a negative curvature along its mode. DFT relaxations from its two sides gave the structures before and after it. Those could stop at 0.05 eV/Å, so either may be a shelf and no true minimum.", "top_above_the_reactants_eV": {"rev-vdW-DF2": 1.13, "r²SCAN+rVV10": 1.16, "optB88-vdW": 1.19, "RPBE": 1.37, "range": "0.24 eV, 20% of their mean size (0.06 eV without RPBE)"}, "reaction_energy_eV": {"rev-vdW-DF2": 0.59, "r²SCAN+rVV10": 0.63, "optB88-vdW": 0.73, "RPBE": 0.61, "range": "0.14 eV, 22% of their mean size (0.14 eV without RPBE)", "signs": "agree"}, "rates": {"about": "By transition-state theory, at kT/h over the highest in free energy of the top and the two sides, with no tunnelling, diffusion or count of equivalent paths. Where two fragments meet, a constant is per site, and is to be multiplied by both coverages. The adsorbate's atoms vibrate harmonically on a rigid slab, with imaginary modes and those under 50 cm⁻¹ raised to that, which understates the entropy of what is loosely bound.", "°C": [200, 300, 400], "forward": {"rev-vdW-DF2_zero_point_change_to_the_top_eV": -0.07, "rev-vdW-DF2_prefactor_over_the_top_at_300_°C_per_s": "2.3e+12", "log10_rate_constant_per_s": {"rev-vdW-DF2": [1.1, 3.1, 4.5], "r²SCAN+rVV10": [0.7, 2.7, 4.2], "optB88-vdW": [0.4, 2.5, 4.0], "RPBE": [-1.6, 0.9, 2.6], "range": [2.7, 2.2, 1.9], "range_without_RPBE": [0.7, 0.6, 0.5]}}, "backward": {"rev-vdW-DF2_zero_point_change_to_the_top_eV": -0.02, "rev-vdW-DF2_prefactor_over_the_top_at_300_°C_per_s": "2.8e+11", "log10_rate_constant_per_s": {"rev-vdW-DF2": [5.9, 6.9, 7.5], "r²SCAN+rVV10": [6.1, 7.0, 7.6], "optB88-vdW": [6.8, 7.6, 8.2], "RPBE": [3.6, 5.0, 5.9], "range": [3.2, 2.6, 2.3], "range_without_RPBE": [0.9, 0.7, 0.7]}}}, "in_rev-vdW-DF2": {"apart": {"Al(CH3CH(CH2)CH3)3F*": "H to 1 Rh; F to 1 Al", "Al(CH3CH(CH2)CH3)3*": "Al to 1 Al and 2 Rh; H to 1 Rh (×2); C to 1 Rh", "F*": "F to 1 Al"}, "along_the_path": {"before": {"eV_against_the_top_on_the_structures_mesh": -1.12, "parting_Al1–F41_Å": 1.85, "bonded": "H to 1 Rh; F to 1 Al"}, "top": {"eV_against_the_top_on_the_structures_mesh": 0.0, "parting_Al1–F41_Å": 2.79, "bonded": "Al to 1 Rh; H to 1 Rh (×2); F to 1 Al"}, "after": {"eV_against_the_top_on_the_structures_mesh": -0.02, "parting_Al1–F41_Å": 3.38, "bonded": "Al to 1 Rh; H to 1 Rh (×2); F to 1 Al"}}, "at_the_top": {"bonds_to_the_slab_Å": {"Al1–Rh(s)": [2.98], "H6–Rh(s)": [2.0], "H19–Rh(s)": [2.0], "F41–Al(s)": [1.72]}, "own_bonds_Å": {"Al1–C2": 2.03, "C2–C5": 1.52, "C5–H6": 1.16, "C5–C7": 1.52, "C5–C11": 1.53, "Al1–C15": 2.04, "C15–C18": 1.52, "C18–H19": 1.16, "C18–C20": 1.53, "C18–C24": 1.53, "Al1–C28": 2.02, "C28–C31": 1.53, "C31–C33": 1.53, "C31–C37": 1.53}, "bader_charge_e": -0.84, "bader_charges_e": {"Al1": 2.1, "C2": -0.63, "C5": 0.07, "C7": 0.02, "C11": 0.01, "C15": -0.59, "C18": 0.06, "C20": 0.0, "C24": 0.02, "C28": -0.61, "C31": 0.09, "C33": 0.0, "C37": 0.02, "F41": -0.9}, "work_function_eV": {"clean": 5.02, "with_it": 4.76}, "d_band_centre_of_the_bonded_atoms_when_clean_eV": -1.62, "largest_move_of_a_slab_atom_Å": 0.1, "wavenumbers_cm-1": "54i 39 46 49 61 77 86 90 97 100 110 124 132 136 142 167 180 187 206 214 226 242 256 276 282 292 322 331 341 366 381 388 422 433 464 512 528 550 558 578 606 646 794 808 816 867 877 922 930 932 935 937 940 956 967 976 1016 1025 1038 1040 1084 1102 1121 1123 1141 1145 1161 1179 1200 1205 1207 1236 1240 1256 1274 1301 1333 1336 1343 1352 1355 1359 1370 1380 1390 1412 1417 1420 1423 1424 1435 1440 1445 1449 1450 1459 2242 2291 2554 2826 2828 2849 2854 2865 2871 2890 2902 2908 2924 2928 2938 2939 2951 2954 2970 2972 2981 2982 2992 3003 3036 3038 3077", "structure_Å": "Al1 0.00 0.00 2.76; C2 -1.75 0.98 3.06; H3 -1.87 0.72 4.14; H4 -2.54 0.37 2.56; C5 -2.14 2.44 2.91; H6 -1.90 2.76 1.82; C7 -1.35 3.39 3.81; H8 -1.64 4.44 3.63; H9 -1.59 3.16 4.87; H10 -0.28 3.29 3.67; C11 -3.64 2.65 3.10; H12 -3.95 3.69 2.93; H13 -3.92 2.38 4.14; H14 -4.22 2.00 2.43; C15 -0.38 -1.93 3.30; H16 0.53 -2.51 3.03; H17 -0.33 -1.83 4.40; C18 -1.61 -2.76 2.96; H19 -1.82 -2.63 1.82; C20 -1.38 -4.25 3.19; H21 -0.50 -4.63 2.64; H22 -1.20 -4.43 4.26; H23 -2.26 -4.85 2.89; C24 -2.89 -2.32 3.66; H25 -3.15 -1.27 3.46; H26 -3.74 -2.95 3.35; H27 -2.78 -2.43 4.75; C28 1.58 0.29 3.99; H29 1.01 0.41 4.93; H30 1.98 -0.75 4.04; C31 2.78 1.24 4.03; H32 3.41 0.92 4.89; C33 3.69 1.06 2.82; H34 4.57 1.73 2.84; H35 4.03 0.02 2.71; H36 3.08 1.34 1.90; C37 2.44 2.71 4.28; H38 1.79 2.82 5.16; H39 3.36 3.29 4.47; H40 1.93 3.15 3.42; F41 0.69 2.51 1.74; Rh(s) 0.56 -0.54 -0.12; Rh(s) -1.91 2.96 -0.17; Rh(s) -1.88 -2.28 -0.14; Al(s) 0.59 2.02 0.09"}}, "notes": ["Whatever has over nine atoms other than H is in a wider cell than the rest. Each energy is taken against its own cell's clean slab."], "run_times": ["a search for a fragment's poses with the learned potential PET-MAD (153 atoms): 1,381 s on 16 vCPUs (AMD EPYC).", "a search for a step's saddles with the learned potential PET-MAD (153 atoms): 2,059 s on 16 vCPUs (AMD EPYC).", "rev-vdW-DF2 search for a saddle and its ends in our DFT code, with the learned potential PET-MAD choosing the steps, 2 runs (153 atoms): 1,120 to 11,461 s each on 16 vCPUs (AMD EPYC, Intel Xeon).", "rev-vdW-DF2 relaxation of a slab in our DFT code (112 atoms): 67 s on 16 vCPUs (AMD EPYC).", "rev-vdW-DF2 single point on a slab in our DFT code, with a search for lower electronic states, 3 runs (112 to 153 atoms): 45 to 396 s each on 16 vCPUs (AMD EPYC).", "r²SCAN+rVV10 single point on a slab in our DFT code, with a search for lower electronic states, 2 runs (112 to 153 atoms): 139 to 826 s each on 16 vCPUs (AMD EPYC, Intel Xeon).", "optB88-vdW single point on a slab in our DFT code, with a search for lower electronic states, 2 runs (112 to 153 atoms): 38 to 76 s each on 16 vCPUs (AMD EPYC).", "RPBE single point on a slab in our DFT code, with a search for lower electronic states, 2 runs (112 to 153 atoms): 48 to 178 s each on 16 vCPUs (AMD EPYC, Intel Xeon).", "searches for saddles and their ends with a learned potential, and not DFT (153 atoms): 36 s on one shared H100.", "rev-vdW-DF2 force constants of an adsorbate by finite differences in our DFT code, 7 runs (153 atoms): 1,014 to 2,343 s each on 16 vCPUs (AMD EPYC, Intel Xeon)."]}